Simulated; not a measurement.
{"formula": "Mg4B6O12S", "space_group": "I-43m", "property": "band gap under pressure", "method": {"name": "r²SCAN, from cells of slightly less and more volume with the shape and atoms relaxed, at 0 K", "program": "dft", "known_error": "In our tests of r²SCAN on nine mostly stiff crystals without moments, the gap's dE/d ln V was on average 1.0 eV from the measured one and its dE/dP 7 meV per GPa, though a soft crystal's error per GPa can be many times that."}, "notes": ["The remaining notes are on the crystal's structure and ground state.", "The gap in r²SCAN is typically 20 to 30% too narrow, by our tests."], "values": {"gap_slope_with_pressure_meV_per_GPa": 46.2, "gap_slope_with_log_volume_eV": -8.13, "least_direct_gap_slope_with_log_volume_eV": -8.13, "hydrostatic_bulk_modulus_GPa": 176}, "structure": {"cell": {"a": 7.682}, "sites": [["Mg", "8c", 0.1803, 0.1803, 0.1803], ["B", "12d", 0.25, 0.5, 0], ["O", "24g", 0.1451, 0.1451, 0.4303], ["S", "2a", 0, 0, 0]], "relaxed_in": "r²SCAN", "starting_structure": "a guess, made by putting other elements into another crystal's structure, and relaxing or resizing it with learned potentials"}, "ground_state": {"method": "r²SCAN", "program": "dft", "energy_above_hull_meV_per_atom": 0, "band_gap_eV": 6.44, "magnetic_order": "none"}, "notes_on_the_results": {"notes": ["With 2% less and more volume (steps of 0.02 in ln V), and the shape and atoms relaxed, the pressure changes by +3.66 and −3.38 GPa, which is a bulk modulus of 176 GPa.", "The r²SCAN gap changes by +162 meV when squeezed and by −163 meV when stretched, so dE/d ln V is −8.13 eV and dE/dP is 46.2 meV per GPa.", "The gap stays direct, so the least direct gap has nearly the same slope."]}, "run_times": {"this_property": ["r²SCAN relaxation in a fixed cell, 3 runs (23 atoms, 6×6×6 k-mesh): from 9 s (2 steps) to 15 s (4 steps) on 16 vCPUs (AMD EPYC), summing to 36 s.", "r²SCAN single point with band energies, 3 runs (23 atoms, 4×4×4 k-mesh, bands at 22 k-points): 19 to 21 s each on 4 vCPUs (AMD EPYC), summing to 60 s.", "Together these used 14 vCPU-minutes."]}}